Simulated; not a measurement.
{"formula": "KNaCoCl4", "space_group": "P2_1/m", "property": "relaxed structure and formation energy", "method": {"name": "r²SCAN+U+rVV10 (U = 2.3 eV on Co)", "program": "dft", "known_error": "On oxides and halides with a U in our tests, it missed measured formation enthalpies by 0.03 eV per atom and volumes by 2% on average. Its competing phases and elements may have used any of our builds. Put on one zero, their energies agreed within 0.13 meV per atom in nine of ten, but about one magnetic run in fifty ended in another state."}, "notes": ["A learned potential took the relaxation's first steps, and DFT finished it. No distortion of lower symmetry was looked for, except any that an order of spins or orbitals brings, so the crystal may be unstable against one.", "The hull is built from a list of measured and predicted phases of these elements, in the same method. Most of those were relaxed by a learned potential and then loosely by DFT, which in a few left the potential's cell as it was.", "The energies of the metals with a U, and of O₂, F₂ and Cl₂, each have a shift that is fitted to measured formation enthalpies.", "A label such as Cl1 counts that element's sites, in the structure's order.", "The formation energy is relative to bcc K, bcc Na, Co's fitted energy and Cl₂'s fitted energy.", "Our list of phases has no other structure of this formula, so none was compared.", "Its gap is called direct or indirect in the zone of the magnetic cell, which is twice as large as the crystal's primitive cell and folds its bands.", "In our tests on five chlorides and bromides, the gap in r²SCAN with a U was up to 1.5 eV too narrow.", "r²SCAN+U+rVV10 can choose the wrong magnetic order, or give one to a crystal that really has none."], "caution": "Some of these results are doubtful; see the notes after them.", "structure": {"cell": {"a": 6.669, "b": 6.83, "c": 8.236, "beta": 107.2}, "sites": [["K", "2e", 0.2544, 0.25, 0.4434], ["Na", "2e", 0.2784, 0.25, 0.9442], ["Co", "2e", 0.7342, 0.25, 0.8233], ["Cl", "2e", 0.9248, 0.25, 0.637], ["Cl", "2e", 0.9525, 0.25, 0.0901], ["Cl", "4f", 0.4992, 0.4978, 0.2273]], "relaxed_in": "r²SCAN+U+rVV10 (U = 2.3 eV on Co)", "before_relaxation": {"source": "a calculated one from the Alexandria database", "space_group": "P2_1/m", "cell": {"a": 6.818, "b": 7.088, "c": 8.436, "beta": 107.24}, "sites": [["K", "2e", 0.2464, 0.25, 0.4391], ["Na", "2e", 0.2824, 0.25, 0.9492], ["Co", "2e", 0.7372, 0.25, 0.8219], ["Cl", "2e", 0.9323, 0.25, 0.6477], ["Cl", "2e", 0.9467, 0.25, 0.0818], ["Cl", "4f", 0.4873, 0.5053, 0.2273]]}}, "values": {"formation_energy_eV_per_atom": -1.668, "energy_above_hull_meV_per_atom": 41, "band_gap_eV": 3.69, "gap_is_direct": false, "least_direct_gap_eV": 3.71, "density_g_per_cm3": 2.44, "volume_Å3_per_atom": 25.6, "magnetic_order": "antiferromagnetic", "kind_of_order_is_decided_in_this_method": true, "net_moment_μB_per_formula_unit": 0.0, "dimensions_of_bonding": 3, "is_polar": false, "nearest_neighbours_Å": {"Co–Cl": 2.25, "Na–Cl": 2.78, "K–Cl": 3.01}, "neighbours": {"K": "8 Cl at 3.01 to 3.61 Å [1 more Cl at 4.28 Å]", "Na": "6 Cl (1 at 2.78 and 5 at 2.90 Å) [NaCl₆ trigonal prism]", "Co": "4 Cl (1 at 2.25, 1 at 2.26 and 2 at 2.28 Å) [CoCl₄ tetrahedron, angles 98 to 113°]", "Cl1": "1 Co at 2.26 Å, 1 Na at 2.90 Å and 3 K (1 at 3.07 and 2 at 3.61 Å)", "Cl2": "1 Co at 2.25 Å, 1 Na at 2.78 Å and 1 K at 3.01 Å", "Cl3": "1 Co at 2.28 Å, 2 Na at 2.90 Å and 2 K at 3.22 and 3.23 Å"}, "shortest_distances_of_other_pairs_Å": {"Na–Co": 3.47, "K–Co": 3.76}, "lowest_mixture_of_other_formulas": [{"formula": "KCoCl3", "space_group": "Pnma", "share_of_atoms": 0.714, "formation_energy_eV_per_atom": -1.556, "structure_is_by_analogy": true}, {"formula": "NaCl", "space_group": "Fm-3m", "share_of_atoms": 0.286, "formation_energy_eV_per_atom": -2.091, "structure_is_from": "the Materials Project"}], "energy_above_that_mixture_meV_per_atom": 41}, "notes_on_the_results": {"notes": ["The lowest orders that were compared lie within 1 meV per magnetic atom of each other, so in this method the crystal would order only below about 10 K, if at all, unless other pairs of spins couple more strongly.", "Through its 6 Cl, Na shares edges with 2 Na and 2 Co, and corners with 2 Co. Through its 4 Cl, Co shares edges with 2 Na, and corners with 2 Na. That count leaves out K.", "Occupations of the d shells' natural orbitals, out of 1 for each spin, with U = 2.3 eV on Co: Co, majority 1.00 × 5 and minority 0.99 × 2, 0.12 × 2, 0.10.", "The electrons with a U may settle in several states, and this is the lowest that a search found in this cell."]}, "run_times": {"relaxation_and_ground_state": ["The learned potential PET-OMat, first guess at the structure, which DFT may not use (14 atoms): 8 s on 4 vCPUs (AMD EPYC).", "r²SCAN+U+rVV10 single point, 9 runs (14 atoms): from 18 s (3×3×3 k-mesh, light settings) to 32 s (3×3×3 k-mesh, spin-polarised, light settings) on 4 vCPUs (Intel Xeon), summing to 3.5 min.", "r²SCAN+U+rVV10 single point, 13 runs (spin-polarised): from 7 s (28 atoms, 12 k-points, light settings) to 55 s (28 atoms, 63 k-points) on 16 vCPUs, summing to 4.3 min.", "r²SCAN+U+rVV10 search for the lowest filling of the orbitals (14 atoms, 6 k-points, spin-polarised, light settings): 2.3 min on 4 vCPUs (Intel Xeon).", "r²SCAN+U+rVV10 search for the lowest filling of the orbitals (28 atoms, 9 k-points, spin-polarised, light settings): 29 s on 16 vCPUs (Intel Xeon).", "r²SCAN+U+rVV10 relaxation (14 atoms, 24 k-points, spin-polarised, 6 steps): 22 s on 16 vCPUs (Intel Xeon).", "r²SCAN+U+rVV10 single point with band energies, 3 runs (28 atoms, 63 k-points, spin-polarised): from 69 s (bands at 17 k-points) to 2.7 min (bands at 77 k-points) on 16 vCPUs (Intel Xeon), summing to 5.3 min.", "Together these used 3.2 vCPU-hours."]}}